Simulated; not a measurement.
{"formula": "AgBiO3", "space_group": "R-3", "property": "surface energy and work function", "of": {"face": "(0 0 0 1)", "termination": "Ag, with 3 O at 0.90 Å beneath it as cut"}, "method": {"name": "r²SCAN on a slab", "program": "dft", "known_error": "In our r²SCAN tests, work functions were 0.2 eV too low on average and up to 0.7 (37 faces of 16 crystals), and five elements' mean surface energies within 21% of measurement; compounds' are untested."}, "notes": ["The surface stress is rough: in our test on one face of a metal, it went from 0.8 to 1.9 N/m with the mesh and the thickness.", "The cut breaks 21.5 Ag–O (2.63 Å) bonds per nm², for the two new faces together.", "The slab is bare and stoichiometric. A learned potential (PET-OMat) chose its cut and starting positions, from which r²SCAN relaxed it. A reconstruction may have been missed, and no other thickness was tried.", "The values leave out spin–orbit coupling.", "The remaining notes are on the crystal's structure and ground state.", "r²SCAN puts Cu's and Ag's filled d levels too high, so such a compound's gap is typically 0.8 to 1.5 eV too narrow, and can close."], "caution": "Some of these results are doubtful; see the notes after them.", "structure": {"cell": {"a": 5.682, "c": 15.803}, "sites": [["Ag", "6c", 0, 0, 0.1319], ["Bi", "6c", 0, 0, 0.3425], ["O", "18f", 0.015, 0.3862, 0.925]], "relaxed_in": "r²SCAN", "starting_structure": "a measured one from the Crystallography Open Database", "slab": {"atoms": 30, "thickness_A": 15.8, "surface_cell": {"a": 5.68, "b": 5.68, "gamma": 120.0}}}, "values": {"surface_energy_J_per_m2": 0.28, "work_function_eV": 6.24, "tensile_surface_stress_averaged_over_directions_N_per_m": -0.9, "outer_atoms_move_out_from_slab_middle_A": {"Ag": -0.51}}, "ground_state": {"method": "r²SCAN", "program": "dft", "energy_above_hull_meV_per_atom": 61, "magnetic_order": "none"}, "notes_on_the_results": {"notes": ["The atoms of so soft a crystal can stay where the learned potential left them, with forces under the limit, so the outer atoms' moves are unsure."]}, "run_times": {"this_property": ["The learned potential PET-OMat, first guess at the structure, which DFT may not use (10 atoms): 11 s on 4 vCPUs (AMD EPYC).", "The learned potential PET-OMat, screening and relaxations of candidate slabs, 3 runs (at most 112 atoms): from 61 s (1 face) to 5.5 min (14 faces) on 16 vCPUs, summing to 7.6 min.", "r²SCAN relaxation in a fixed cell, 4 runs (cell with vacuum): from 20 s (30 atoms, 49 k-points, 5 steps) to 5.4 min (60 atoms, 28 k-points, 12 steps) on 16 vCPUs (AMD EPYC), summing to 8.1 min.", "r²SCAN single point, 8 runs: from 27 s (10 atoms, 1,300 k-points) to 3.4 min (60 atoms, 50 k-points, cell with vacuum) on 16 vCPUs (AMD EPYC), summing to 8.9 min.", "r²SCAN single point with band energies (30 atoms, 90 k-points, bands at 29 k-points, cell with vacuum): 60 s on 16 vCPUs (AMD EPYC).", "Together these used 6.8 vCPU-hours.", "These runs were for 4 cuts of its faces together."]}}